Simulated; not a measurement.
{"formula": "Ca3WO6", "space_group": "P2_1/c", "property": "relaxed structure and ground state", "method": {"name": "PBEsol", "program": "dft", "in_general": "The crystal is relaxed with density functional theory in a plane-wave PAW code, using PBEsol, a GGA functional, with spin. DFT starts from a learned potential's guess (PET-MAD or PET-OMat) where that lies near the starting structure, and from the starting structure too where the guess goes far. A few collinear magnetic orders are tried wherever a moment survives, and the relaxation keeps the starting symmetry unless such an order lowers it. All this is at 0 K, for perfectly ordered crystals, without zero-point energy, spin–orbit coupling, a Hubbard U or long-range dispersion forces."}, "structure": {"cell": {"a": 5.499, "b": 5.793, "c": 9.65, "beta": 124.44}, "sites": [["Ca", "2a", 0, 0, 0], ["Ca", "4e", 0.2254, 0.0586, 0.7423], ["W", "2d", 0.5, 0, 0.5], ["O", "4e", 0.1641, 0.176, 0.4494], ["O", "4e", 0.2585, 0.7245, 0.4263], ["O", "4e", 0.3918, 0.0561, 0.2747]], "relaxed_in": "PBEsol", "starting_structure": "a measured one from the Crystallography Open Database", "before_relaxation": {"space_group": "P2_1/c", "cell": {"a": 5.552, "b": 5.81, "c": 9.728, "beta": 124.61}, "sites": [["Ca", "2a", 0, 0, 0], ["Ca", "4e", 0.2294, 0.0569, 0.7442], ["W", "2d", 0.5, 0, 0.5], ["O", "4e", 0.1676, 0.1755, 0.4505], ["O", "4e", 0.2641, 0.7248, 0.4306], ["O", "4e", 0.387, 0.0526, 0.2746]]}}, "values": {"volume_Å3_per_atom": 12.68, "density_g_per_cm3": 5.24, "formation_energy_eV_per_atom": -2.893, "band_gap_eV": 3.2, "least_direct_gap_eV": 3.41, "magnetic_order": "none"}, "measured": ["Measured at an unlisted temperature: a = 5.552 Å, b = 5.810 Å, c = 9.728 Å and β = 124.61° (Day et al., Journal of Solid State Chemistry, 2011; COD 1563081). The relaxed volume is 1.8% smaller. In the measured cell, the relaxed fractional coordinates put every atom within 0.04 Å of its measured place."], "notes_on_the_results": {"notes": ["Relaxed Ca₃WO₆: space group P2_1/c, 20 atoms in the primitive cell, 12.68 Å³ per atom, 5.24 g/cm³", "Neighbours: Ca1 has 6 O (2 at 2.25, 2 at 2.31 and 2 at 2.32 Å) [CaO₆ octahedron, angles 84 to 96°]. Ca2 has 8 O at 2.30 to 2.99 Å [1 more O at 3.37 Å]. W has 6 O (2 at 1.92, 2 at 1.93 and 2 at 1.94 Å) [WO₆ octahedron]. O1 has 1 W at 1.92 Å and 4 Ca (2 at 2.25 to 2.32 and 2 at 2.69 to 2.74 Å). O2 has 1 W at 1.94 Å and 4 Ca (3 at 2.32 to 2.53 and 1 at 2.99 Å). O3 has 1 W at 1.93 Å and 3 Ca (1 at 2.30, 1 at 2.31 and 1 at 2.37 Å). The shortest Ca–Ca distance is 3.20 Å and Ca–W 3.28 Å.", "Formation energy: −2.893 eV per atom, from fcc Ca (space group Fm-3m), bcc W (space group Im-3m) and O₂ molecules.", "Magnetism: no moments survive from a start with parallel spins.", "Band gap (PBEsol): 3.20 eV, indirect, from the zone-boundary point k = (0.5, 0, 0) to Γ. The least direct gap is 3.41 eV, at Γ. Here k is in the reciprocal axes of the conventional cell."]}, "run_times": {"this_calculation": ["PBEsol single point, 2 runs (20 atoms): 14 s (36 k-points, spin-polarised) and 20 s (150 k-points) on 4 vCPUs (AMD EPYC).", "PBEsol relaxation (20 atoms, 36 k-points, 6 steps): 14 s on 4 vCPUs (AMD EPYC).", "PBEsol single point with band energies (20 atoms, 36 k-points, bands at 92 k-points): 7 s on 16 vCPUs (AMD EPYC).", "PBEsol single point with band energies (20 atoms, 36 k-points, bands at 27 k-points): 10 s on 4 vCPUs (AMD EPYC).", "Together these used 5.7 vCPU-minutes."]}}